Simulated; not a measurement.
{"formula": "Mg2CuAu4", "space_group": "I4/mmm", "property": "relaxed structure and formation energy", "method": {"name": "r²SCAN", "program": "dft", "known_error": "On alloys and other crystals with few anions or none in our tests, it missed measured formation enthalpies by 0.05 eV per atom and volumes by 1.5% on average. Its competing phases and elements may have used any of our builds. Put on one zero, their energies agreed within 0.13 meV per atom in nine of ten, but about one magnetic run in fifty ended in another state."}, "notes": ["A learned potential took the relaxation's first steps, and DFT finished it. No distortion of lower symmetry was looked for, except any that an order of spins or orbitals brings, so the crystal may be unstable against one.", "The values with spin–orbit coupling rest on a further run, with no atom moved. All the others leave it out.", "The hull is built from a list of measured and predicted phases of these elements, in the same method. Most of those were relaxed by a learned potential and then loosely by DFT, which in a few left the potential's cell as it was.", "In our tests the cohesive energies of 22 transition metals missed by 0.4 eV per atom on average, and a compound carries its elements' errors in proportion.", "The states at the Fermi level are averaged over about 0.1 eV.", "The formation energy is relative to hcp Mg, fcc Cu and fcc Au.", "Our list of phases has no other structure of this formula, so none was compared."], "values": {"formation_energy_eV_per_atom": -0.342, "energy_above_hull_meV_per_atom": 67, "cohesive_energy_eV_per_atom": 3.34, "band_gap_eV": 0.0, "states_at_fermi_level_per_eV_per_atom": 0.27, "unenhanced_sommerfeld_coefficient_mJ_per_K2_per_mol_of_atoms": 0.64, "density_g_per_cm3": 12.07, "volume_Å3_per_atom": 17.68, "magnetic_order": "none", "formation_energy_with_spin_orbit_eV_per_atom": -0.351, "band_gap_with_spin_orbit_eV": 0.0, "states_at_fermi_level_with_spin_orbit_per_eV_per_atom": 0.3, "dimensions_of_bonding": 3, "is_polar": false, "nearest_neighbours_Å": {"Cu–Au": 2.78, "Mg–Au": 2.78}, "neighbours": {"Mg": "8 Au at 2.78 Å and 2 Cu at 2.84 Å", "Cu": "8 Au at 2.78 Å and 4 Mg at 2.84 Å [cuboctahedron]", "Au": "4 Mg at 2.78 Å, 2 Cu at 2.78 Å and 4 Au at 2.84 Å"}, "shortest_distances_of_other_pairs_Å": {"Mg–Mg": 3.84}, "lowest_mixture_of_other_formulas": [{"formula": "Mg2Au3", "space_group": "I4/mmm", "share_of_atoms": 0.476, "formation_energy_eV_per_atom": -0.533, "structure_is_from": "Alexandria"}, {"formula": "MgAu3", "space_group": "Cmcm", "share_of_atoms": 0.381, "formation_energy_eV_per_atom": -0.408, "structure_is_from": "the Materials Project"}, {"formula": "Cu", "share_of_atoms": 0.143}], "energy_above_that_mixture_meV_per_atom": 67}, "structure": {"cell": {"a": 5.674, "c": 7.69}, "sites": [["Mg", "4c", 0, 0.5, 0], ["Cu", "2a", 0, 0, 0], ["Au", "8f", 0.25, 0.25, 0.25]], "relaxed_in": "r²SCAN", "before_relaxation": {"source": "a calculated one from the Alexandria database", "space_group": "I4/mmm", "cell": {"a": 5.663, "c": 8.009}, "sites": [["Mg", "4c", 0, 0.5, 0], ["Cu", "2a", 0, 0, 0], ["Au", "8f", 0.25, 0.25, 0.25]]}}, "notes_on_the_results": {"notes": ["No lower state came from starting with parallel spins."]}, "run_times": {"relaxation_and_ground_state": ["The learned potential PET-MAD, first guess at the structure, which DFT may not use (7 atoms): 13 s on 4 vCPUs (AMD EPYC).", "r²SCAN single point, 5 runs (7 atoms): from 7 s (7×7×7 k-mesh, light settings) to 12 s (9×9×9 k-mesh) on 4 vCPUs (AMD EPYC), summing to 47 s.", "r²SCAN relaxation (7 atoms, 7×7×7 k-mesh, 4 steps): 13 s on 4 vCPUs (AMD EPYC).", "r²SCAN relaxation (7 atoms, 9×9×9 k-mesh, 6 steps): 11 s on 16 vCPUs (AMD EPYC).", "r²SCAN single point with band energies (7 atoms, 7×7×7 k-mesh, bands at 150 k-points): 17 s on 4 vCPUs (AMD EPYC).", "r²SCAN single point with density of states (7 atoms, 192 k-points, 1,536-point k-mesh for the density of states): 15 s on 4 vCPUs (AMD EPYC).", "r²SCAN+SOC single point with density of states (7 atoms, 192 k-points, 1,536-point k-mesh for the density of states): 18 s on 16 vCPUs (AMD EPYC).", "Together these used 15 vCPU-minutes."]}}